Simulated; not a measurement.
{"formula": "VP2O7", "space_group": "Fdd2", "property": "effective masses", "method": {"name": "r²SCAN+U without spin–orbit coupling or phonons, as the bare bands' conductivity masses, averaged over each edge's carriers at 300 K", "program": "The DFT code and BoltzTraP2 26.3.1"}, "notes": ["A carrier's mass is the harmonic mean over directions.", "The distance to the next band is the least at one k-point, among the states within 0.1 eV of the edge.", "The moments are held in their order, which a real crystal may have lost at 300 K. Another order, even of nearly the same energy, can halve or double a heavy mass.", "Values are capped at 50 mₑ. A heavier mass is only rough, and the interpolation's noise can make it far too light.", "These masses can depend strongly on the U, and with the same U two codes differed by a quarter in one of our tests. Real carriers in such a crystal may hop as small polarons, which are left out.", "Coordinates of k are in the reciprocal axes of the conventional cell.", "The remaining notes are on the crystal's structure and ground state.", "r²SCAN+U can choose the wrong magnetic order, or give one to a crystal that really has none.", "A U can give moments to a compound with one d electron that really has none, as it does the metal SrVO₃, and VO₂, whose ions really pair."], "caution": "Some of these results are doubtful; see the notes after them.", "values": {"electron_mass_mₑ": 7.9, "electron_masses_by_direction_mₑ": {"along c": 2.6, "along b": "over 50", "along a": "over 50"}, "electron_density_of_states_mass_mₑ": 13, "effective_density_of_conduction_states_at_300_K_per_cm3": 1.1e+21, "conduction_bottom_at": "zone-boundary point k = (0, 1, 0)", "distance_to_the_next_conduction_band_of_its_spin_eV": 0.1, "hole_mass_mₑ": "over 50", "hole_masses_by_direction_mₑ": {"along b": 47, "along a": "over 50", "along c": "over 50"}, "hole_density_of_states_mass_mₑ": 24, "effective_density_of_valence_states_at_300_K_per_cm3": 3e+21, "valence_top_at": "zone-boundary point k = (1, 1, 0)", "distance_to_the_next_valence_band_of_its_spin_eV": 1.83}, "structure": {"cell": {"a": 15.522, "b": 15.589, "c": 4.246}, "sites": [["V", "8a", 0, 0, 0], ["P", "16b", 0.0448, 0.2055, 0.2258], ["O", "8a", 0, 0, 0.6271], ["O", "16b", 0.029, 0.1222, 0.07], ["O", "16b", 0.0292, 0.2816, 0.9807], ["O", "16b", 0.1201, 0.4721, 0.6254]], "relaxed_in": "r²SCAN+U (U = 1 eV on V)", "starting_structure": "a calculated one from the Open Quantum Materials Database"}, "ground_state": {"method": "r²SCAN+U", "program": "dft", "energy_above_hull_meV_per_atom": 28, "magnetic_order": "antiferromagnetic"}, "notes_on_the_results": {"notes": ["The conduction band comes within 0.02 eV of its bottom at the zone-boundary point k = (1, 1, 0) too.", "Electrons, whose edge lies at the zone-boundary point k = (0, 1, 0): 2.64 mₑ along c, 820 along b and over 970 along a, with a harmonic mean of 7.88. Their band comes within 0.02 eV of that edge at the zone-boundary point k = (1, 1, 0), where the gap counts as direct. Their density-of-states mass, with all bands and valleys, is 12.8 mₑ. At the edge's own wavevector, the next band of its spin lies 0.19 eV higher. Among the states within 0.1 eV of the edge, that vertical distance falls to about 0.10 eV.", "Holes, whose edge lies at the zone-boundary point k = (1, 1, 0): 46.7 mₑ along b, 150 along a and 260 along c, with a harmonic mean of 94. Their density-of-states mass, with all bands and valleys, is 24.5 mₑ. At the edge's own wavevector, the next band of its spin lies 2.18 eV lower. Among the states within 0.1 eV of the edge, that vertical distance falls to about 1.83 eV.", "The remaining notes are on the crystal's structure and ground state.", "The crystal lies 28 meV per atom above another structure of this formula, one from Alexandria in space group P-1."], "on_the_method": {"known_error": "We have no test on magnets or on bands as narrow as its electrons' and holes', whose masses depend strongly on the functional and the U, and whose real carriers often hop as small polarons."}}, "run_times": {"this_property": ["r²SCAN+U single point with band energies, 4 runs (20 atoms, 160 k-points, spin-polarised): from 27 s (bands at 60 k-points) to 70 s (bands at 320 k-points) on 16 vCPUs (AMD EPYC), summing to 3.5 min.", "BoltzTraP2, band interpolation and Boltzmann transport (20 atoms, 6 bands, 240 irreducible k-points): 3 s on 4 vCPUs (AMD EPYC).", "Together these used 56 vCPU-minutes."]}}